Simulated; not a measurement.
{"material": "amorphous SiO₂/largely crystalline HfO₂ with an oxide layer of Lu", "family": "dipole layers between amorphous silica and largely crystalline hafnia", "design": {"dopant": "Lu", "codopant": null, "share": 50}, "added_cations_1e14_per_cm2": {"Lu": 7.26}, "method": "Learned potentials made this structure. NEP89 quenched the two films, and PET-MAD relaxed them, and then, with every mass set to 25 u, melted the middle of the stack at 5000 K, held it at 3200 K for 4.5 ps, cooled it to 1400 K in 9 ps and then to 100 K, and relaxed it. r²SCAN at 500 eV (PAW, Γ point, dipole correction) then relaxed it for up to 12 steps, towards 0.12 eV/Å. Atoms tagged 0 stayed where the potentials put them, and those tagged 2 moved as one body. The undoped stacks' and crystalline oxides' values were calculated beforehand in the DFT code, with the same PAW files. A threshold shift is the vacuum step of a blank, which is the same stack with a layer of HfO₂, less this stack's.", "check_against_measurements": "This method missed its check: for six elements, differences between mean shifts were 0.32 V off, where 0.25 was allowed and predicting no change gives 0.44. That supports a large change's direction, and not its size. The other quantities are unchecked. No measured shift was compared for Lu.", "limits": "There is no silicon channel, gate metal or fixed charge, and the layer was put at the interface by hand. The potentials have no explicit long-range electrostatics. PET-MAD's energies favour large dipoles more than r²SCAN's do, so it probably exaggerates differences between layers. The slab's free faces can set its gap. The melt's height is fixed by an assumed volume for each oxide, which the added thickness mostly repeats.", "note": "This is one small glass. Its step scatters from glass to glass by 0.6 to 1.2 V, depending on the layer, so only the mean of many is a prediction. A state's shares are as the DFT code divides it among the atoms, and another division would give other shares.", "zero_of_the_shifts": "The blank only adds HfO₂ to HfO₂, which should shift nothing, yet its vacuum step lies 0.26 ± 0.05 V from that of the stack with no layer, for an unknown cause. So the zero of these shifts is unsure by about that much, and those from the blank were mostly more negative than the measured ones. This layer's mean shift is negative from the blank and positive from the stack with no layer, so the calculation doesn't show which way it moves a threshold.", "threshold_shift_of_all_cells_V": {"mean": -0.252, "standard_error": 0.076, "cells": 128, "mean_from_the_stack_with_no_layer": 0.013}, "r2SCAN": {"vacuum_step_hafnia_less_silica_eV": -0.324, "slab_gap_eV": 4.282, "highest_filled_state_shares": {"O": 0.95, "Si": 0.0, "Hf": 0.05, "Lu": 0.0}, "lowest_empty_state_shares": {"O": 0.64, "Si": 0.1, "Hf": 0.11, "Lu": 0.14}, "threshold_shift_V": -1.582, "largest_force_left_eV_per_angstrom": 0.081, "dopants": {"Lu": {"effective_coordination_number": 5.04, "oxygen_bond_angstrom": 2.19, "share_of_its_oxygens_on_Si": 0.43, "share_of_its_oxygens_on_Hf": 0.5}}, "Si_O_Si_bridges": 41, "oxygens_on_one_Si": 13, "O_O_bonds": 0}, "structure_from_the_learned_potentials": {"cell_angstrom": [10.5, 10.5, 29.0], "elements": "O O O O O Si O Si O O O O Si O Si O Si O Si O O O O Si O Si Si Si O Si O O O Si O Si Si O Si Si O O Si O O Si O Si O O O O O O O Si Si O O O O Si O O O O O O Si O O Si O Hf O O O O Hf Hf O O Hf O O Hf O O Hf O Hf O O O O O Hf O Hf O O O O O O O Hf O O O Hf Hf Hf O O Hf O Hf Hf O O O Hf Hf Hf O O O O O O Hf Hf Hf O O Hf O O O O O O Hf Lu O Lu Lu O Lu Lu O O Lu O O O O O O Lu Lu O O", "tags": "00010111010101100110000000010110111000000010110111001100010111111011110112222121121122112121222212112222122121122112121222111122211211121111121211111111111111111111", "positions_angstrom": [[1.98, 3.914, 7.897], [7.871, 2.614, 8.015], [5.545, 5.747, 6.519], [2.292, 6.88, 11.006], [4.013, 0.08, 5.939], [5.216, 3.35, 9.728], [1.393, 8.722, 12.628], [9.583, 10.156, 15.2], [9.98, 6.447, 5.137], [0.651, 9.718, 14.983], [4.756, 4.007, 8.287], [7.385, 0.936, 11.83], [0.583, 4.335, 8.627], [7.206, 9.728, 9.681], [3.54, 1.222, 13.24], [0.914, 9.46, 8.876], [7.845, 2.907, 6.4], [4.25, 3.539, 10.981], [2.001, 10.479, 9.455], [8.814, 4.104, 5.879], [8.344, 1.584, 5.564], [6.611, 7.559, 8.196], [1.002, 4.284, 5.483], [5.262, 9.753, 6.555], [1.362, 9.98, 6.363], [8.335, 0.04, 6.087], [10.143, 5.045, 5.978], [8.155, 10.443, 10.756], [5.351, 8.254, 5.932], [2.606, 8.343, 11.644], [2.214, 1.1, 12.43], [2.798, 0.661, 8.19], [5.445, 8.094, 10.488], [5.54, 8.058, 12.132], [4.225, 5.269, 13.092], [9.176, 7.733, 5.776], [5.084, 4.227, 6.717], [10.095, 8.07, 7.072], [2.203, 3.553, 6.309], [0.196, 9.522, 7.428], [6.27, 3.27, 6.149], [4.989, 9.603, 8.142], [6.296, 0.401, 12.958], [9.394, 0.018, 7.342], [8.614, 1.341, 9.847], [7.273, 2.306, 9.414], [2.123, 1.965, 6.004], [1.249, 5.665, 11.432], [9.445, 9.752, 11.263], [6.826, 3.698, 10.17], [6.756, 10.362, 6.426], [8.835, 9.25, 5.158], [2.121, 0.947, 16.713], [4.873, 0.892, 12.396], [10.26, 2.956, 8.799], [2.582, 0.539, 6.591], [6.294, 7.138, 6.649], [2.801, 9.578, 10.529], [7.734, 7.048, 5.968], [0.178, 6.126, 12.504], [9.934, 2.455, 11.688], [3.546, 4.031, 12.408], [6.301, 6.805, 12.756], [3.975, 8.281, 12.535], [0.972, 1.069, 10.16], [10.331, 5.324, 7.58], [5.722, 1.776, 9.383], [0.67, 5.093, 10.017], [10.193, 2.067, 10.164], [6.804, 3.81, 14.13], [3.7, 4.014, 5.901], [6.016, 8.753, 9.136], [8.891, 2.27, 20.198], [1.826, 7.372, 22.335], [5.323, 0.689, 23.863], [0.075, 1.002, 22.036], [5.322, 3.496, 23.801], [3.782, 5.772, 18.351], [8.826, 2.122, 22.33], [5.169, 1.074, 18.571], [10.234, 7.75, 17.799], [1.823, 0.689, 23.858], [3.579, 4.166, 19.715], [9.066, 0.316, 16.592], [5.327, 8.749, 23.809], [5.327, 7.373, 22.339], [6.693, 6.399, 15.82], [3.409, 0.043, 19.205], [3.576, 10.037, 23.434], [1.838, 7.846, 20.099], [0.077, 10.039, 23.432], [9.449, 0.697, 13.948], [3.575, 1.003, 22.043], [8.826, 5.936, 23.86], [5.321, 5.935, 23.862], [7.08, 8.781, 21.858], [1.869, 1.236, 18.65], [0.075, 6.255, 22.041], [9.151, 0.908, 18.536], [7.055, 7.141, 18.207], [1.824, 5.935, 23.856], [3.575, 6.256, 22.04], [1.822, 3.496, 23.795], [7.075, 6.257, 22.047], [5.786, 9.721, 18.827], [3.569, 3.525, 21.845], [0.073, 4.785, 23.425], [5.219, 7.568, 20.231], [0.075, 8.776, 21.854], [1.765, 4.339, 16.351], [0.127, 3.749, 19.813], [3.572, 4.786, 23.427], [5.324, 2.121, 22.334], [9.04, 4.5, 18.808], [1.696, 4.896, 19.607], [7.077, 10.039, 23.439], [5.463, 2.274, 20.141], [1.824, 2.121, 22.327], [7.054, 8.414, 19.734], [1.829, 8.747, 23.804], [8.824, 3.497, 23.799], [0.07, 3.527, 21.842], [2.732, 6.074, 16.589], [5.755, 5.726, 17.61], [10.411, 8.455, 19.562], [0.46, 10.389, 19.02], [7.074, 3.53, 21.848], [7.076, 1.006, 22.049], [8.827, 8.748, 23.812], [7.261, 1.726, 18.248], [3.253, 8.19, 17.472], [7.074, 4.786, 23.432], [7.223, 3.506, 19.456], [3.617, 8.517, 19.434], [6.785, 4.063, 17.428], [8.83, 0.69, 23.86], [5.869, 5.513, 14.219], [1.772, 2.403, 20.284], [8.827, 7.402, 20.287], [3.59, 0.493, 14.667], [4.424, 5.262, 15.892], [3.584, 8.779, 21.853], [2.034, 4.355, 12.016], [8.827, 7.375, 22.34], [0.256, 7.394, 14.167], [0.155, 2.456, 18.172], [7.021, 2.4, 16.04], [8.497, 2.552, 13.395], [8.563, 9.75, 19.388], [10.1, 4.224, 16.632], [8.533, 7.35, 16.55], [9.035, 2.988, 15.402], [5.65, 4.786, 19.584], [0.439, 0.115, 12.542], [2.139, 7.344, 15.191], [3.468, 2.74, 18.296], [5.109, 1.646, 16.651], [8.911, 8.689, 14.943], [6.835, 1.109, 14.277], [6.388, 9.308, 12.754], [3.289, 2.539, 15.993], [2.566, 9.48, 15.798], [9.825, 6.015, 15.598], [3.63, 2.86, 13.613]]}, "structure_after_r2SCAN": {"cell_angstrom": [10.5, 10.5, 29.0], "elements": "O O O O O Si O Si O O O O Si O Si O Si O Si O O O O Si O Si Si Si O Si O O O Si O Si Si O Si Si O O Si O O Si O Si O O O O O O O Si Si O O O O Si O O O O O O Si O O Si O Hf O O O O Hf Hf O O Hf O O Hf O O Hf O Hf O O O O O Hf O Hf O O O O O O O Hf O O O Hf Hf Hf O O Hf O Hf Hf O O O Hf Hf Hf O O O O O O Hf Hf Hf O O Hf O O O O O O Hf Lu O Lu Lu O Lu Lu O O Lu O O O O O O Lu Lu O O", "tags": "00010111010101100110000000010110111000000010110111001100010111111011110112222121121122112121222212112222122121122112121222111122211211121111121211111111111111111111", "positions_angstrom": [[1.98, 3.914, 7.897], [7.871, 2.614, 8.015], [5.545, 5.747, 6.519], [2.286, 6.942, 10.969], [4.013, 0.08, 5.939], [5.224, 3.356, 9.72], [1.397, 8.812, 12.584], [9.526, 10.336, 15.114], [9.98, 6.447, 5.137], [0.608, 9.956, 14.845], [4.756, 4.007, 8.287], [7.338, 1.007, 11.711], [0.583, 4.335, 8.627], [7.244, 9.728, 9.635], [3.537, 1.343, 13.164], [0.914, 9.46, 8.876], [7.845, 2.907, 6.4], [4.227, 3.602, 10.935], [1.997, 10.487, 9.453], [8.814, 4.104, 5.879], [8.344, 1.584, 5.564], [6.611, 7.559, 8.196], [1.002, 4.284, 5.483], [5.262, 9.753, 6.555], [1.362, 9.98, 6.363], [8.335, 0.04, 6.087], [10.143, 5.045, 5.978], [8.156, 10.449, 10.739], [5.351, 8.254, 5.932], [2.613, 8.393, 11.627], [2.185, 1.267, 12.388], [2.798, 0.661, 8.19], [5.441, 8.151, 10.482], [5.537, 8.155, 12.121], [4.25, 5.401, 12.978], [9.176, 7.733, 5.776], [5.084, 4.227, 6.717], [10.095, 8.07, 7.072], [2.203, 3.553, 6.309], [0.196, 9.522, 7.428], [6.27, 3.27, 6.149], [4.989, 9.603, 8.142], [6.244, 0.539, 12.864], [9.394, 0.018, 7.342], [8.642, 1.324, 9.809], [7.278, 2.296, 9.42], [2.123, 1.965, 6.004], [1.239, 5.736, 11.402], [9.43, 9.784, 11.313], [6.835, 3.694, 10.172], [6.756, 10.362, 6.426], [8.835, 9.25, 5.158], [2.113, 1.182, 16.582], [4.835, 1.026, 12.254], [10.26, 2.956, 8.799], [2.582, 0.539, 6.591], [6.294, 7.138, 6.649], [2.834, 9.614, 10.511], [7.734, 7.048, 5.968], [0.149, 6.227, 12.44], [9.927, 2.532, 11.632], [3.556, 4.143, 12.356], [6.356, 6.933, 12.726], [3.97, 8.324, 12.529], [0.959, 1.067, 10.149], [10.331, 5.324, 7.58], [5.721, 1.783, 9.365], [0.676, 5.12, 10.0], [10.188, 2.065, 10.142], [6.804, 3.986, 14.082], [3.7, 4.014, 5.901], [6.028, 8.766, 9.127], [8.893, 2.511, 20.077], [1.834, 7.622, 22.214], [5.332, 0.939, 23.741], [0.084, 1.252, 21.915], [5.331, 3.746, 23.679], [3.771, 5.99, 18.249], [8.835, 2.372, 22.208], [5.165, 1.286, 18.459], [10.249, 8.047, 17.671], [1.832, 0.939, 23.736], [3.56, 4.375, 19.605], [9.02, 0.514, 16.494], [5.336, 8.999, 23.687], [5.335, 7.623, 22.218], [6.64, 6.636, 15.738], [3.402, 0.282, 19.084], [3.585, 10.288, 23.313], [1.85, 8.098, 19.983], [0.086, 10.29, 23.311], [9.342, 0.834, 13.84], [3.584, 1.253, 21.921], [8.834, 6.186, 23.738], [5.329, 6.185, 23.741], [7.088, 9.031, 21.736], [1.872, 1.479, 18.522], [0.084, 6.505, 21.919], [9.149, 1.134, 18.445], [7.055, 7.334, 18.131], [1.832, 6.186, 23.734], [3.584, 6.506, 21.918], [1.83, 3.746, 23.674], [7.083, 6.507, 21.926], [5.785, 9.94, 18.721], [3.577, 3.776, 21.724], [0.081, 5.035, 23.303], [5.224, 7.797, 20.116], [0.084, 9.026, 21.733], [1.761, 4.518, 16.237], [0.126, 3.991, 19.694], [3.58, 5.036, 23.305], [5.333, 2.371, 22.212], [9.038, 4.714, 18.656], [1.677, 5.136, 19.428], [7.085, 10.289, 23.317], [5.456, 2.491, 20.023], [1.833, 2.371, 22.205], [7.062, 8.636, 19.631], [1.837, 8.997, 23.682], [8.832, 3.747, 23.677], [0.079, 3.777, 21.72], [2.704, 6.257, 16.513], [5.732, 5.949, 17.521], [10.424, 8.708, 19.452], [0.465, 10.641, 18.919], [7.082, 3.78, 21.726], [7.084, 1.257, 21.927], [8.836, 8.998, 23.69], [7.26, 1.948, 18.14], [3.278, 8.408, 17.375], [7.082, 5.036, 23.31], [7.21, 3.728, 19.337], [3.635, 8.765, 19.329], [6.753, 4.274, 17.309], [8.839, 0.94, 23.738], [5.851, 5.663, 14.175], [1.798, 2.67, 20.151], [8.844, 7.64, 20.165], [3.627, 0.558, 14.548], [4.385, 5.438, 15.791], [3.592, 9.029, 21.731], [2.023, 4.447, 12.027], [8.835, 7.625, 22.219], [0.206, 7.532, 14.087], [0.156, 2.677, 18.054], [7.017, 2.575, 15.955], [8.456, 2.706, 13.29], [8.564, 9.988, 19.294], [10.099, 4.362, 16.513], [8.521, 7.521, 16.497], [9.043, 3.136, 15.272], [5.632, 4.994, 19.478], [0.441, 0.216, 12.556], [2.064, 7.533, 15.144], [3.474, 2.969, 18.166], [5.098, 1.837, 16.537], [8.891, 8.851, 14.88], [6.768, 1.314, 14.149], [6.333, 9.44, 12.737], [3.292, 2.788, 15.9], [2.524, 9.669, 15.73], [9.783, 6.177, 15.525], [3.662, 2.977, 13.56]]}, "run_times": ["melt and quench of 2 cells with the learned potential PET-MAD, 64 runs (164 atoms): 2,737 to 4,659 s each on 4 vCPUs (AMD EPYC, Intel Xeon).", "r²SCAN relaxation, 128 runs (164 atoms): 130 to 1,307 s each on 16 vCPUs (AMD EPYC, Intel Xeon).", "HSE06 single point, 4 runs (164 atoms): 473 to 563 s each on 16 vCPUs (AMD EPYC)."]}